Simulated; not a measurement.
{"formula": "NiCu", "space_group": "P4/mmm", "property": "dilute substitutional solute", "of": {"solute": "Mg"}, "method": {"name": "r²SCAN supercell, relaxed in a fixed cell and corrected for its strain", "program": "our DFT code", "known_error": "In pure non-magnetic metals, plain r²SCAN missed 22 measured heats of solution by 0.13 eV on average and up to 0.5, 32 changes of volume by 0.6 Å³ and up to 3.8, with transition metals' the worst, and 18 bindings with a vacancy by 0.07 eV and up to 0.2, and all three heats at saturation were 0.3 to 0.7 eV too high; no compound was checked; no magnet was checked in this functional."}, "notes": ["One atom of Mg took the place of one of Ni or Cu in a ferromagnetic supercell of 64 atoms that repeats every 9.9 Å, and the atoms were relaxed in the fixed cell. Each of two unlike sites was calculated.", "No site between the atoms was calculated. Each relaxation kept its starting symmetry, so a lower form with less would have been missed. Zero-point motion and the entropy of vibrations are left out."], "caution": "The crystal's structure or ground state is in some doubt; see the notes after the results.", "values": {"replaces": "Ni", "heat_of_solution_from_its_element_eV": -0.36, "chemical_potential_of_the_replaced_atom_for_that_heat_from_its_element_eV": 0.0, "heat_of_solution_at_saturation_eV": 0.14, "change_of_volume_Å3_per_solute_atom": 5.0}, "structure": {"cell": {"a": 2.484, "c": 3.531}, "sites": [["Ni", "1a", 0, 0, 0], ["Cu", "1d", 0.5, 0.5, 0.5]], "relaxed_in": "r²SCAN", "starting_structure": "an ordered model of a disordered alloy, made by putting other elements into a structure from the Materials Project or the Crystallography Open Database and relaxing it with the learned potential PET-OMat"}, "ground_state": {"method": "r²SCAN", "program": "our DFT code", "energy_above_hull_meV_per_atom": 80, "magnetic_order": "ferromagnetic"}, "repeats": [{"of": "a solute", "report": ["Mg as a solute, by VASP in r²SCAN, with the atoms where our DFT code left them, and our DFT code's values in brackets: its heat of solution is −0.41 eV (−0.36), its heat at saturation is 0.09 eV (0.14) and it changes the volume by 4.8 Å³ (5.0).", "Only the sites that gave those values were repeated. The repeat keeps the first calculation's atoms and supercell, so it doesn't show whether a lower form was missed, or test the supercell's size. It takes the first calculation's corrections for finer k-points and for the cell's swelling, its bulk modulus, and its chemical potentials as counted from the elements."], "run_times": {"this_calculation": ["Our DFT code, r²SCAN single point (2 atoms, 864 k-points, spin-polarised): 7 s on 4 vCPUs (AMD EPYC)."]}}], "notes_on_the_results": {"notes": ["Its heat of solution on Ni is −0.36 eV, counted from hcp Mg (space group P6_3/mmc), so dissolving it gives off heat. That is for the growth of the host that favours the solute most, with a chemical potential, counted from the element at 0 K, of 0.00 eV for Ni, in equilibrium with elemental Cu. It would be −0.25 eV on Cu, in the growth that favours each. At saturation the heat on Ni is 0.14 eV, with chemical potentials, counted from the elements at 0 K, of −0.50 eV for Mg and 0.00 eV for Ni, in equilibrium with elemental Cu and solid MgNi₂ from the Materials Project. The higher that is, the less dissolves. The host lies 80 meV per atom above its competing phases, which set the chemical potentials. Its own atoms' are on average that much higher, and one element's may be several times that, which would shift the heats.", "Relaxing moves the nearest atoms: 4 Ni by 0.05 Å outwards on average; 8 Cu by 0.04 Å outwards on average. By the cell's stress and the host's bulk modulus, each atom of Mg would swell the crystal by 5.0 Å³, or 46% of a mean atom's volume. For the fixed cell's strain, 0.01 eV has been taken off its energy there. The Mg has next to no moment. It changes the crystal's net moment by −1.81 μB.", "The remaining notes are on the crystal's structure and ground state.", "Another structure of this formula, one from the Materials Project in space group R-3m, lies 41 meV per atom below the crystal.", "DFT often gives a metal weak moments that the real one lacks, so this one's may not be real."]}, "run_times": {"this_property": ["Our DFT code, r²SCAN single point, 3 runs (2 atoms, 6,400 k-points, spin-polarised): 20 to 24 s each on 4 vCPUs (AMD EPYC), summing to 64 s.", "Our DFT code, r²SCAN single point, 2 runs (64 atoms, 200 k-points, spin-polarised): 3.5 min each on 16 vCPUs (AMD EPYC).", "Our DFT code, r²SCAN relaxation in a fixed cell, 4 runs (64 atoms, 3×3×3 k-mesh, spin-polarised): from 77 s to 4.0 min (both of those: 4 steps) on 16 vCPUs (AMD EPYC), summing to 8.2 min.", "Its runs, timed or not, include those on the perfect crystal, but not any shared ones behind its elements' energies and its competing phases."]}}